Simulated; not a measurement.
{"formula": "Cs3TlNp2Se6", "space_group": "C2/m", "property": "magnetic ground state among collinear orders", "method": {"name": "r²SCAN+rVV10", "program": "dft", "known_error": "On compounds of Ce, Yb and the actinides in our tests, it told rightly whether a magnet has a net moment or is an antiferromagnet in 29 of 41, and gave moments to 30 of 43 that have no magnetic order."}, "notes": ["The moments are spins alone, and a site's is that within a sphere whose radius is about 0.4 of its atom's shortest bond.", "A label such as Se1 counts that element's sites, in the structure's order.", "The values with spin–orbit coupling rest on a further run, with no atom moved and the spins started along c. All the others leave it out. A small change in an actinide's spin doesn't show that the coupling matters little.", "A partly filled 5f shell has several states in r²SCAN, and a calculation can end in one that is up to 0.1 eV per atom above the lowest, with another gap and another ranking of the magnetic orders.", "The moments on neptunium are the spins alone, without the orbital moment, which opposes the spin and is usually as large or larger. The real moments on neptunium, and their order, may be quite different, or they may vanish.", "The fillings of the 5f orbitals in these states weren't compared, so some of the difference between them may not be a coupling of the spins.", "r²SCAN puts the filled 5f levels of neptunium too high and the empty ones too low, so the real gap may be much wider than r²SCAN's.", "With spin–orbit coupling a gap in r²SCAN+rVV10 is usually too narrow, so it needn't be nearer the real one than the gap without."], "caution": "Some of these results are doubtful; see the notes after them.", "values": {"magnetic_order": "antiferromagnetic", "kind_of_order_is_decided_in_this_method": true, "net_moment_μB_per_formula_unit": 0.0, "site_moments_μB": {"Np": [3.03, -3.03], "Se1": [0.06, -0.06], "Se3": [0.07, -0.07]}, "with_spin_orbit": {"sizes_of_spin_moments_μB": {"Np": 2.84}}, "without_it_on_the_same_k_points": {"sizes_of_spin_moments_μB": {"Np": 3.03}}, "list_of_orders": [{"order": "the ground state's order (spins opposed in half of the Np–Np pairs at 4.32 Å, all at 7.93 Å and all at 8.44 Å)", "energy_meV_per_magnetic_atom": -54}, {"order": "spins opposed in half of the Np–Np pairs at 4.32 Å, all at 7.93 Å and none at 8.44 Å", "energy_meV_per_magnetic_atom": -54}, {"order": "spins opposed in half of the Np–Np pairs at 4.32 Å, none at 7.93 Å and all at 8.44 Å", "energy_meV_per_magnetic_atom": -54}, {"order": "spins opposed in half of the Np–Np pairs at 4.32 Å, none at 7.93 Å and none at 8.44 Å", "energy_meV_per_magnetic_atom": -54}, {"order": "parallel spins", "energy_meV_per_magnetic_atom": 0}]}, "structure": {"cell": {"a": 20.53, "b": 4.318, "c": 9.759, "beta": 107.69}, "sites": [["Cs", "2a", 0, 0, 0], ["Cs", "4i", 0.3509, 0, 0.6645], ["Tl", "2c", 0, 0, 0.5], ["Np", "4i", 0.3286, 0, 0.1653], ["Se", "4i", 0.1734, 0, 0.6439], ["Se", "4i", 0.1809, 0, 0.0446], ["Se", "4i", 0.4654, 0, 0.2457]], "relaxed_in": "r²SCAN+rVV10", "starting_structure": "a calculated one from the Alexandria database"}, "ground_state": {"method": "r²SCAN+rVV10", "program": "dft", "energy_above_hull_meV_per_atom": 15}, "notes_on_the_results": {"notes": ["By their coarse meshes of k-points, the list's energies can be several meV off.", "Spins are parallel out to 4.32 Å, and opposed in all of the Np–Np pairs at 4.38 Å. The spins form alternating (001) layers, 3.1 to 6.2 Å apart.", "This is the lowest state found from 11 collinear starts. The list's distances and energies, per Np, are from rougher runs with fewer k-points, on the structure relaxed from parallel spins. With the two compared states relaxed and with the full k-points, this state lies 68 meV per Np below parallel spins. The list leaves out further states, from −53 up. In the list, the state at 0 is a metal."]}}